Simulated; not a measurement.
{"formula": "NdRh2P2", "space_group": "P4/nmm", "property": "phonon-limited electrical resistivity", "method": {"name": "Harmonic phonons and their coupling to the electrons by linear response in r²SCAN, without spin–orbit coupling, and then the Boltzmann equation, whose result our own script scales to the converged plasma energy", "program": "our DFT code", "known_error": "In our tests it gave 0.35 to 1.6 times the measured resistivities of 37 compounds, and typically 0.85 times, but no crystal in those tests has 4f moments."}, "notes": ["The mesh of phonons stands for a supercell 12 Å wide. The electrons' smearing of 0.4 eV, with which the phonons were calculated, can hide a weak charge-density wave. For the sums over the Fermi surface, the phonons and their coupling were interpolated onto a much denser mesh.", "The resistivity that is given without an axis is the inverse of the conductivity's mean over directions, the mean free path is a mean too, and the plasma energy a root mean square.", "The 4f moments of Nd, which would scatter the carriers too, are left out.", "In our tests on 20 superconductors, λ in r²SCAN was typically 1.5 times the value inferred from experiment.", "The remaining notes are on the crystal's structure and ground state.", "Nd is calculated as trivalent, with its 4f electrons held in the core, so their moment and levels are left out. Its PAW file is pslibrary's, regenerated with an added f projector that was set by agreement with VASP."], "caution": "Some of these results are doubtful; see the notes after them.", "structure": {"origin_choice": 2, "cell": {"a": 4.158, "c": 9.539}, "sites": [["Nd", "2c", 0.25, 0.25, 0.2582], ["Rh", "2a", 0.75, 0.25, 0], ["Rh", "2c", 0.25, 0.25, 0.6108], ["P", "2b", 0.75, 0.25, 0.5], ["P", "2c", 0.25, 0.25, 0.862]], "relaxed_in": "r²SCAN", "starting_structure": "a calculated one from the Materials Project"}, "values": {"resistivity_300K_microohm_cm": 49, "resistivity_by_axis_300K_microohm_cm": {"a": 41, "c": 83}, "resistivity_rise_300K_percent_per_K": 0.38, "resistivity_77K_microohm_cm": 6.4, "resistivity_of_8nm_wire_along_best_of_three_axes_300K_microohm_cm": 60, "current_weighted_mean_free_path_300K_nm": 4.2, "drude_lifetime_300K_fs": 7.8, "electronic_thermal_conductivity_by_wiedemann_franz_300K_W_per_m_K": 15, "plasma_energy_eV": 3.6, "plasma_energy_by_axis_eV": {"a": 4.0, "c": 2.7}, "root_mean_square_fermi_speed_1e6_m_per_s": 0.39, "states_of_both_spins_at_fermi_level_per_eV_per_atom": 0.52, "electron_phonon_coupling_lambda": 0.55, "transport_electron_phonon_coupling": 0.6, "phonon_energy_below_which_half_of_the_transport_coupling_lies_meV": 18, "phonon_energy_below_which_half_of_the_resistivity_at_77K_lies_meV": 14}, "ground_state": {"method": "r²SCAN", "program": "our DFT code", "energy_above_hull_meV_per_atom": 8, "magnetic_order_without_4f_moments": "none"}, "notes_on_the_results": {"notes": ["The density of states is averaged over much less than 0.1 eV, and a mean over that range differs from it.", "In μΩ cm, the resistivity is 1207 times the transport coupling, λ_tr, over the square of the plasma energy in eV, times 0.93 for how fully 300 K excites the phonons, and times 0.94 for the rest: the current favours the states that scatter least, and the bands change within kT of the Fermi level. The rise with temperature and the value at 77 K are by Ziman's formula, which at 77 K lay 10 to 80% above the full Boltzmann equation in our tests.", "The wire is a square one along a, the best of three directions at right angles, whose walls scatter every electron diffusely. Wires in other directions may differ: in our two tests on cubic metals, they gave up to 7% more in NiAl, and about twice as much in ReO₃.", "The mean free path isn't scaled to the converged plasma energy, and its convergence with the mesh for the Fermi surface wasn't checked. With an eighth of the points on the mesh for the Fermi surface, the resistivity comes out within 1%, and the wire's differs by under 1%. The full mesh's density of states is within 3% of the converged one. The phonons' own mesh wasn't refined. At q = (0, 0, 0.5), q = (0.5, 0, 0.5) and q = (0.5, 0.5, 0.5) in the reciprocal axes of the cell that is given, where a distortion would double the primitive cell, the phonons are merely interpolated, so an instability there could be missed.", "The remaining notes are on the crystal's structure and ground state.", "Learned potentials relaxed some other structures of this formula and put them higher, and DFT didn't calculate them, so one may still be lower."]}, "run_times": {"this_property": ["Our DFT code, r²SCAN single point, 2 runs (10 atoms): 10 s (64 k-points) and 14 s (576 k-points) on 4 vCPUs (Intel Xeon).", "Our DFT code, r²SCAN relaxation (10 atoms, 256 k-points, 2 steps): 4 s on 16 vCPUs (AMD EPYC).", "Our DFT code, r²SCAN DFPT electron–phonon coupling with its ground state, Boltzmann resistivity and Eliashberg equations (10 atoms, 216 k-points, 8-point q-mesh, 4,096-point fine k- and q-mesh): 23 min on 60 vCPUs (Intel Xeon).", "Together these used 23 vCPU-hours."]}}